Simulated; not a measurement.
{"formula": "C30H18N6", "space_group": "P-1", "property": "refractive index and optical absorption", "method": {"name": "r²SCAN+rVV10 by independent particles, moved to HSE06's gap, without excitons, local fields, phonons or spin–orbit coupling", "program": "dft", "known_error": "In our tests on three crystals of molecules or rare-gas atoms the refractive index was 6 to 9% too high, partly because their relaxed cells are denser than the measured ones."}, "notes": ["Local fields, which are strong in a molecule or a molecular ion, would lower the index most along its bonds, and can halve the birefringence.", "The onsets rest on HSE06's gap, which is too narrow in such crystals, and leave out excitons, which lower a real edge and so take back much of that error, or reverse it. In our two tests, that gap lay 0.3 and 0.4 eV above the measured edge of absorption.", "Coordinates of k are in the reciprocal axes of the conventional cell.", "The remaining notes are on the crystal's structure and ground state.", "In a crystal of molecules, the gap in r²SCAN+rVV10 was typically 35 to 45% narrower than by G₀W₀ in our tests."], "structure": {"cell": {"a": 6.981, "b": 6.957, "c": 12.441, "alpha": 77.36, "beta": 90.16, "gamma": 64.48}, "sites": [["C", "2i", 0.0167, 0.4942, 0.249], ["C", "2i", 0.0336, 0.5096, 0.9436], ["C", "2i", 0.0461, 0.7084, 0.5268], ["C", "2i", 0.0778, 0.5121, 0.1432], ["C", "2i", 0.1588, 0.5473, 0.7286], ["C", "2i", 0.2102, 0.5504, 0.919], ["C", "2i", 0.2118, 0.9465, 0.1419], ["C", "2i", 0.2248, 0.5585, 0.6116], ["C", "2i", 0.2448, 0.9431, 0.2509], ["C", "2i", 0.2727, 0.5689, 0.813], ["C", "2i", 0.3568, 0.9727, 0.0668], ["C", "2i", 0.4026, 0.6152, 0.5952], ["C", "2i", 0.4215, 0.9684, 0.2905], ["C", "2i", 0.4356, 0.006, 0.7793], ["C", "2i", 0.4635, 0.0018, 0.8931], ["H", "2i", 0.1079, 0.5096, 0.3144], ["H", "2i", 0.0731, 0.9355, 0.1097], ["H", "2i", 0.1328, 0.9249, 0.3077], ["H", "2i", 0.2157, 0.5433, 0.1292], ["H", "2i", 0.279, 0.3948, 0.5948], ["H", "2i", 0.2998, 0.5738, 0.9818], ["H", "2i", 0.2983, 0.99, 0.7498], ["H", "2i", 0.4094, 0.602, 0.7967], ["H", "2i", 0.4416, 0.9705, 0.3767], ["N", "2i", 0.0949, 0.178, 0.5405], ["N", "2i", 0.3231, 0.9749, 0.9605], ["N", "2i", 0.4538, 0.3452, 0.4181]], "relaxed_in": "r²SCAN+rVV10", "starting_structure": "a measured one from the Crystallography Open Database"}, "values": {"refractive_index_at_long_wavelengths": 1.92, "electronic_permittivity": 3.7, "refractive_index_at_589_nm": 2.04, "refractive_index_at_589_nm_by_polarisation": {"nearly perpendicular to the ac plane": 1.62, "at 24° from a": 2.06, "at 25° from c": 2.36}, "birefringence_at_long_wavelengths": 0.599, "birefringence_at_589_nm": 0.743, "abbe_number": 8.1, "onset_of_direct_absorption_at_1_per_μm_eV": 2.85, "onset_above_band_gap_eV": 0.0, "onset_of_direct_absorption_at_10_per_μm_eV": 2.9, "direct_absorption_at_589_nm_per_μm": 0, "efficiency_of_an_ideal_solar_cell_0.5_μm_thick_by_direct_absorption_percent": 5.4}, "ground_state": {"method": "r²SCAN+rVV10", "program": "dft", "energy_above_hull_meV_per_atom": 278, "magnetic_order": "none"}, "notes_on_the_results": {"notes": ["Every transition is moved up by 0.63 eV, which makes the least direct gap 2.85 eV, as in HSE06. That is also its band gap.", "The transition across r²SCAN+rVV10's least direct gap, at the zone-boundary point k = (0, 0, 0.5), is weak: its Kane energy 2|p|²/m is 0.34 eV, as a mean over polarisations. The first transition at that point whose mean Kane energy is 1 eV or more lies 0.98 eV higher. But absorption is strong just above that gap, so the transition across the least direct gap doesn't describe the edge.", "Some polarisation reaches 1 per μm at 2.85 eV, and each has done so by 3.37 eV. But they don't all reach it at once until 3.86 eV.", "Up to 10 eV, the mean ε₂, smoothed by 0.1 eV, has 6 peaks, of which the lowest in energy and the most prominent are 1.2 at 3.0 eV, 6.5 at 3.8 eV, 4.7 at 4.4 eV and 3.0 at 8.9 eV.", "Sunlight (AM1.5G) offers 2.8 mA/cm² above the band gap of 2.85 eV, of which a film 500 nm thick on a mirror, with no reflection at its front, absorbs 2.3. With only the radiative loss of a perfect absorber with that gap, a film's efficiency would be 5.4%.", "The remaining notes are on the crystal's structure and ground state.", "Its volume ends 8% smaller than in the measured structure from which it began. The calculation leaves out thermal and zero-point expansion."]}, "run_times": {"this_property": ["HSE06 single point with band energies (54 atoms, 24 k-points, bands at 7 k-points): 40 s on 32 vCPUs (Intel Xeon).", "r²SCAN+rVV10 single point with independent-particle optics (54 atoms, 32 k-points, 213 bands, k·p interpolation between the k-points): 50 s on 16 vCPUs (Intel Xeon).", "r²SCAN+rVV10 single point with independent-particle optics (54 atoms, 32 k-points, 1 k-point for the optics, 70 empty bands): 35 s on 16 vCPUs (Intel Xeon).", "Together these used 44 vCPU-minutes."]}}